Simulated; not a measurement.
{"material": "HfRh on diamond(001)", "family": "contacts to diamond", "design": {"semiconductor": "diamond", "face": "(001)", "contact": "HfRh", "termination": null}, "name": "HfRh on diamond(001)", "semiconductor": "diamond", "semiconductor_face": "(001)", "contact": "HfRh", "contact_structure": "relaxed from COD 1522742", "contact_space_group": "Pm-3m", "spin": "none, so any magnetic order is left out", "terminating_element": null, "segregated_element": null, "method": "Periodic cells of alternating semiconductor and contact, each with two interfaces and its own orientation of the contact, which takes the strain. The learned potential PET-MAD chose each cell's endings and arrangement. Our DFT code then relaxed all but the semiconductor's middle in r²SCAN (PAW, 480 eV). A barrier joins r²SCAN's Fermi level to the bulk's HSE06 band edges through the electrostatic potential in that middle, with spin–orbit coupling in the valence edge. It and the interface energy are means of the cell's two interfaces. The interface energy is against the bulk semiconductor and the strained contact, whose strain energy is the learned potential's, at the chemical potentials given, which are in the middle of any range that is left free, and against the pure element for any added atoms. That with no reservoir has each cell at the potentials that favour it least, of those that the two crystals allow. A relaxation has settled once its forces are under 0.12 eV/Å and the next step promises under 0.03 eV, or once they are under 0.35 eV/Å and two steps have gained under 0.03 eV.", "check_against_measurements": {"summary": "This method failed its comparison with measurements on such contacts. Against published hole barriers of 38 contacts on bare or terminated diamond, it was 0.62 eV off (root mean square), and 0.31 eV too high on average. The difference between two contacts or terminations was 0.66 eV off, which ties with the 0.67 eV of predicting none. Compounds and interface energies are unchecked. That comparison came before terminated faces were made to keep their order, and a rerun of most of those cases was no better. The calculated gap is 5.30 eV, against a measured 5.47 (as quoted by Baumann and Nemanich, Journal of Applied Physics 83, 2072, 1998). So these values are this method's, and aren't known to be a real contact's.", "properties": {}}, "notes": ["every interface is clean and at 0 K; the search lets the outer 3 to 4 Å of each crystal mix, which for a reactive metal can take up most or all of the contact, as that may be only 11 Å thick", "the search is short and can miss the lowest arrangement, and the barriers have no image lowering or band bending", "the k-mesh is shifted to leave out the zone's centre, so states at a band's very edge aren't sampled; a negative barrier means that the Fermi level lies in the band, and its size is rough", "VASP supplied the band edges' small steps from the k-mesh to the true extrema, and the spin–orbit shift"], "electron_barrier_eV": 4.04, "hole_barrier_eV": 1.26, "hse06_band_gap_eV": 5.3, "interface_energy_J_per_m2": 3.11, "interface_energy_with_no_reservoir_J_per_m2": 3.83, "values_are": "means over the cells", "cells_without_a_result": 0, "barrier_standard_error_eV": 0.1, "barrier_standard_error_is": "from the 0.14 eV by which such a contact's cells usually scatter", "chemical_potentials_against_the_elements_eV": {"C": 0.0, "Hf": -0.87, "Rh": -0.87}, "cells": [{"contact_face": "(100)", "contact_strains_percent": [3.8, 3.8], "area_angstrom2": 57.1, "formula": "C198Hf26Rh20", "electron_barrier_eV": 3.96, "hole_barrier_eV": 1.34, "interface_energy_J_per_m2": 3.16, "rough_electron_barriers_at_the_semiconductors_upper_and_lower_faces_from_the_field_in_its_middle_eV": [4.07, 3.85], "k_mesh": [4, 4, 1], "largest_force_eV_per_angstrom": 0.283, "relaxation_settled": true, "thickest_mixed_layer_angstrom": 0.0, "contact_atoms": 46, "contact_atoms_over_3.6_angstrom_from_the_semiconductors": 33, "structure_from_the_learned_potential": {"lattice_angstrom": [[7.553, 0.0, 0.0], [0.0, 7.553, 0.0], [1.055, -0.593, 34.717]], "species": ["Hf", "Hf", "Hf", "Hf", "Hf", "Rh", "Rh", "Rh", "Rh", "Rh", "Hf", "Hf", "Hf", "Hf", "Hf", "Hf", "C", "C", "C", "C", "C", "C", "C", "C", "C", "C", "C", "C", "C", "C", "C", "C", "C", "C", "C", "C", "C", "C", "C", "C", "C", "C", "C", "C", "C", "C", "C", "C", "C", "C", "C", "C", "C", "C", "C", "C", "C", "C", "C", "C", "C", "C", "C", "C", "C", "C", "C", "C", "C", "C", "C", "C", "C", "C", "C", "C", "C", "C", "C", "C", "C", "C", "C", "C", "C", "C", "C", "C", "C", "C", "C", "C", "C", "C", "C", "C", "C", "C", "C", "C", "C", "C", "C", "C", "C", "C", "C", "C", "C", "C", "C", "C", "C", "C", "C", "C", "C", "C", "C", "C", "C", "C", "C", "C", "C", "C", "C", "C", "C", "C", "C", "C", "C", "C", "C", "C", "C", "C", "C", "C", "C", "C", "C", "C", "C", "C", "C", "C", "C", "C", "C", "C", "C", "C", "C", "C", "C", "C", "C", "C", "C", "C", "C", "C", "C", "C", "C", "C", "C", "C", "C", "C", "C", "C", "C", "C", "C", "C", "C", "C", "C", "C", "C", "C", "C", "C", "C", "C", "C", "C", "C", "C", "C", "C", "C", "C", "C", "C", "C", "C", "C", "C", "C", "C", "C", "C", "C", "C", "C", "C", "C", "C", "C", "C", "Hf", "Hf", "Hf", "Hf", "Hf", "Rh", "Rh", "Rh", "Rh", "Rh", "Hf", "Hf", "Hf", "Hf", "Hf", "Rh", "Rh", "Rh", "Rh", "Rh", "Hf", "Hf", "Hf", "Hf", "Hf", "Rh", "Rh", "Rh", "Rh", "Rh"], "cartesian_positions_angstrom": [[2.469, 2.352, -14.007], [1.003, 5.457, -13.741], [5.543, 3.842, -13.715], [4.053, 6.822, -13.584], [6.976, 0.839, -13.572], [4.458, 1.691, -12.458], [3.152, 4.536, -12.458], [0.511, 3.12, -12.434], [1.827, 0.234, -12.433], [6.341, 5.95, -12.34], [6.24, 2.527, -10.74], [2.534, 2.491, -10.637], [0.446, 4.882, -10.293], [4.625, 4.882, -10.28], [4.635, 0.135, -10.259], [0.375, 0.163, -10.235], [6.3, 6.307, -9.037], [6.318, 3.825, -8.985], [6.282, 1.234, -8.976], [1.712, 6.3, -8.858], [3.339, 6.292, -8.852], [1.707, 1.285, -8.785], [3.323, 1.273, -8.785], [1.718, 3.76, -8.793], [3.326, 3.748, -8.775], [6.294, 2.525, -8.129], [6.298, 5.048, -8.111], [6.298, 0.005, -8.105], [1.353, 5.048, -7.992], [3.686, 5.043, -7.985], [3.687, 7.549, -7.987], [1.348, 7.553, -7.983], [3.685, 2.511, -7.951], [1.356, 2.53, -7.959], [0.025, 2.521, -7.182], [5.018, 2.521, -7.18], [0.026, 5.042, -7.164], [5.012, 5.051, -7.167], [0.025, 7.555, -7.158], [5.02, 7.546, -7.166], [2.522, 7.551, -7.004], [2.516, 5.043, -7.006], [2.519, 2.521, -6.973], [0.01, 1.263, -6.269], [0.008, 6.299, -6.261], [5.028, 1.258, -6.271], [5.033, 3.784, -6.271], [5.029, 6.295, -6.264], [7.556, 3.778, -6.272], [2.516, 1.262, -6.15], [2.513, 6.295, -6.16], [2.519, 3.782, -6.146], [6.299, 1.263, -5.382], [6.294, 6.295, -5.369], [6.302, 3.779, -5.372], [3.788, 1.26, -5.317], [1.246, 6.296, -5.317], [3.791, 3.786, -5.319], [1.242, 3.781, -5.319], [3.785, 6.295, -5.319], [1.248, 1.258, -5.321], [6.29, 2.515, -4.473], [6.297, 0.007, -4.47], [6.293, 5.042, -4.465], [3.79, 2.525, -4.435], [1.246, 2.516, -4.434], [3.79, -0.003, -4.436], [3.789, 5.039, -4.438], [1.246, 5.042, -4.44], [1.241, 0.001, -4.436], [0.0, 0.0, -3.561], [0.0, 2.518, -3.561], [0.0, 5.036, -3.561], [2.518, 0.0, -3.561], [2.518, 2.518, -3.561], [2.518, 5.036, -3.561], [5.036, 0.0, -3.561], [5.036, 2.518, -3.561], [5.036, 5.036, -3.561], [0.0, 1.259, -2.67], [0.0, 3.777, -2.67], [0.0, 6.294, -2.67], [2.518, 1.259, -2.67], [2.518, 3.777, -2.67], [2.518, 6.294, -2.67], [5.036, 1.259, -2.67], [5.036, 3.777, -2.67], [5.036, 6.294, -2.67], [1.259, 6.294, -1.78], [1.259, 1.259, -1.78], [1.259, 3.777, -1.78], [3.777, 6.294, -1.78], [3.777, 1.259, -1.78], [3.777, 3.777, -1.78], [6.294, 6.294, -1.78], [6.294, 1.259, -1.78], [6.294, 3.777, -1.78], [1.259, 7.553, -0.89], [1.259, 2.518, -0.89], [1.259, 5.036, -0.89], [3.777, 7.553, -0.89], [3.777, 2.518, -0.89], [3.777, 5.036, -0.89], [6.294, 7.553, -0.89], [6.294, 2.518, -0.89], [6.294, 5.036, -0.89], [2.518, 5.036, 0.0], [2.518, 0.0, 0.0], [2.518, 2.518, 0.0], [5.036, 5.036, 0.0], [5.036, 0.0, 0.0], [5.036, 2.518, 0.0], [7.553, 5.036, 0.0], [7.553, 0.0, 0.0], [7.553, 2.518, 0.0], [2.518, 6.294, 0.89], [2.518, 1.259, 0.89], [2.518, 3.777, 0.89], [5.036, 6.294, 0.89], [5.036, 1.259, 0.89], [5.036, 3.777, 0.89], [7.553, 6.294, 0.89], [7.553, 1.259, 0.89], [7.553, 3.777, 0.89], [3.777, 3.777, 1.78], [3.777, 6.294, 1.78], [3.777, 1.259, 1.78], [6.294, 3.777, 1.78], [6.294, 6.294, 1.78], [6.294, 1.259, 1.78], [1.259, 3.777, 1.78], [1.259, 6.294, 1.78], [1.259, 1.259, 1.78], [3.777, 5.036, 2.67], [3.777, 7.553, 2.67], [3.777, 2.518, 2.67], [6.294, 5.036, 2.67], [6.294, 7.553, 2.67], [6.294, 2.518, 2.67], [1.259, 5.036, 2.67], [1.259, 7.553, 2.67], [1.259, 2.518, 2.67], [5.036, 2.518, 3.561], [5.036, 5.036, 3.561], [5.036, 0.0, 3.561], [7.553, 2.518, 3.561], [7.553, 5.036, 3.561], [7.553, 0.0, 3.561], [2.518, 2.518, 3.561], [2.518, 5.036, 3.561], [2.518, 0.0, 3.561], [5.036, 6.296, 4.451], [5.03, 3.776, 4.441], [5.026, 1.256, 4.442], [0.01, 1.259, 4.444], [2.502, 6.292, 4.453], [0.002, 6.293, 4.45], [2.507, 3.782, 4.452], [2.507, 1.255, 4.448], [0.004, 3.778, 4.451], [6.309, 6.297, 5.332], [6.308, 1.263, 5.316], [3.756, 1.265, 5.323], [3.759, 3.778, 5.329], [3.756, 6.295, 5.336], [6.304, 3.779, 5.323], [1.255, 3.788, 5.366], [1.257, 1.262, 5.365], [1.25, 6.295, 5.37], [3.762, 2.517, 6.207], [3.75, 5.031, 6.223], [3.758, 0.013, 6.215], [6.308, 0.006, 6.203], [6.308, 5.033, 6.21], [6.298, 2.522, 6.201], [1.25, 5.04, 6.271], [1.244, 2.525, 6.255], [1.248, 7.557, 6.263], [5.033, 5.036, 7.039], [5.04, 0.01, 7.042], [5.031, 2.518, 7.051], [2.519, 2.517, 7.15], [7.53, 2.521, 7.154], [2.506, 5.034, 7.167], [-0.01, 7.549, 7.162], [-0.007, 5.042, 7.163], [2.509, 0.015, 7.163], [5.029, 6.297, 7.866], [5.027, 3.775, 7.904], [5.028, 1.271, 7.909], [7.522, 3.777, 8.054], [2.526, 3.77, 8.054], [7.525, 1.263, 8.052], [2.532, 1.276, 8.066], [7.529, 6.295, 8.084], [2.524, 6.301, 8.074], [6.194, 6.296, 8.833], [3.859, 6.305, 8.834], [6.188, 3.771, 8.888], [6.192, 1.271, 8.893], [3.857, 3.778, 8.888], [3.87, 1.274, 8.894], [1.247, 3.783, 9.0], [1.249, 1.27, 9.005], [1.248, 6.3, 9.074], [5.845, 7.518, 9.673], [5.828, 5.07, 9.674], [4.221, 7.53, 9.679], [4.203, 5.083, 9.674], [5.851, 2.53, 9.766], [4.205, 2.527, 9.765], [1.254, 0.026, 9.895], [1.246, 5.019, 9.899], [1.25, 2.528, 9.922], [7.234, 1.048, 11.096], [2.799, 1.009, 11.099], [7.251, 4.044, 11.113], [2.829, 4.0, 11.11], [5.026, 6.303, 11.525], [1.198, 2.542, 13.183], [7.113, 5.642, 13.293], [2.94, 6.984, 13.278], [5.726, 0.877, 13.325], [4.348, 4.219, 13.32], [0.536, 0.272, 14.501], [3.5, 1.828, 14.416], [1.96, 4.797, 14.476], [6.533, 3.273, 14.511], [5.019, 6.338, 14.803], [5.869, 1.092, 16.294], [2.659, 7.032, 16.26], [7.351, 5.552, 16.297], [4.257, 3.983, 16.27], [1.26, 2.53, 16.21], [3.539, 1.734, 17.615], [0.508, 0.261, 17.809], [5.039, 6.323, 17.918], [2.034, 4.766, 17.751], [6.553, 3.304, 17.768], [5.858, 0.998, 19.314], [2.715, 7.008, 19.277], [7.327, 5.571, 19.356], [4.358, 4.076, 19.276], [1.224, 2.518, 19.287]]}, "structure_relaxed_in_r2scan": {"lattice_angstrom": [[7.553, 0.0, 0.0], [0.0, 7.553, 0.0], [1.175, -0.659, 34.685]], "species": ["Hf", "Hf", "Hf", "Hf", "Hf", "Rh", "Rh", "Rh", "Rh", "Rh", "Hf", "Hf", "Hf", "Hf", "Hf", "Hf", "C", "C", "C", "C", "C", "C", "C", "C", "C", "C", "C", "C", "C", "C", "C", "C", "C", "C", "C", "C", "C", "C", "C", "C", "C", "C", "C", "C", "C", "C", "C", "C", "C", "C", "C", "C", "C", "C", "C", "C", "C", "C", "C", "C", "C", "C", "C", "C", "C", "C", "C", "C", "C", "C", "C", "C", "C", "C", "C", "C", "C", "C", "C", "C", "C", "C", "C", "C", "C", "C", "C", "C", "C", "C", "C", "C", "C", "C", "C", "C", "C", "C", "C", "C", "C", "C", "C", "C", "C", "C", "C", "C", "C", "C", "C", "C", "C", "C", "C", "C", "C", "C", "C", "C", "C", "C", "C", "C", "C", "C", "C", "C", "C", "C", "C", "C", "C", "C", "C", "C", "C", "C", "C", "C", "C", "C", "C", "C", "C", "C", "C", "C", "C", "C", "C", "C", "C", "C", "C", "C", "C", "C", "C", "C", "C", "C", "C", "C", "C", "C", "C", "C", "C", "C", "C", "C", "C", "C", "C", "C", "C", "C", "C", "C", "C", "C", "C", "C", "C", "C", "C", "C", "C", "C", "C", "C", "C", "C", "C", "C", "C", "C", "C", "C", "C", "C", "C", "C", "C", "C", "C", "C", "C", "C", "C", "C", "C", "C", "Hf", "Hf", "Hf", "Hf", "Hf", "Rh", "Rh", "Rh", "Rh", "Rh", "Hf", "Hf", "Hf", "Hf", "Hf", "Rh", "Rh", "Rh", "Rh", "Rh", "Hf", "Hf", "Hf", "Hf", "Hf", "Rh", "Rh", "Rh", "Rh", "Rh"], "cartesian_positions_angstrom": [[2.38, 2.285, -14.043], [0.96, 5.434, -13.712], [5.496, 3.723, -13.798], [4.016, 6.754, -13.529], [6.83, 0.706, -13.356], [4.358, 1.693, -12.515], [3.103, 4.476, -12.475], [0.458, 3.065, -12.501], [1.782, 0.211, -12.456], [6.241, 5.595, -12.276], [6.2, 2.524, -10.782], [2.504, 2.476, -10.644], [0.455, 4.873, -10.3], [4.576, 4.887, -10.268], [4.669, 0.142, -10.302], [0.362, 0.174, -10.229], [6.3, 6.307, -9.052], [6.299, 3.814, -8.999], [6.298, 1.258, -8.985], [1.703, 6.296, -8.853], [3.333, 6.296, -8.851], [1.707, 1.281, -8.785], [3.327, 1.273, -8.8], [1.719, 3.744, -8.79], [3.328, 3.732, -8.788], [6.29, 2.529, -8.124], [6.297, 5.056, -8.118], [6.297, -0.003, -8.112], [1.362, 5.038, -7.986], [3.682, 5.033, -7.987], [3.677, 7.549, -7.988], [1.356, 7.547, -7.98], [3.678, 2.508, -7.961], [1.36, 2.517, -7.96], [0.022, 2.523, -7.193], [5.014, 2.523, -7.188], [0.021, 5.043, -7.182], [5.02, 5.042, -7.177], [0.017, 7.552, -7.176], [5.015, 7.551, -7.177], [2.516, 7.544, -7.006], [2.524, 5.04, -7.008], [2.52, 2.509, -6.981], [0.003, 1.262, -6.28], [0.007, 6.296, -6.274], [5.034, 1.262, -6.277], [5.034, 3.779, -6.274], [5.033, 6.296, -6.27], [7.558, 3.78, -6.279], [2.518, 1.251, -6.153], [2.518, 6.294, -6.159], [2.521, 3.777, -6.158], [6.297, 1.259, -5.379], [6.299, 6.294, -5.374], [6.297, 3.775, -5.378], [3.793, 1.253, -5.326], [1.244, 6.291, -5.325], [3.793, 3.778, -5.326], [1.247, 3.776, -5.329], [3.792, 6.294, -5.327], [1.242, 1.256, -5.328], [6.293, 2.516, -4.472], [6.294, 0.001, -4.473], [6.294, 5.034, -4.473], [3.79, 2.515, -4.445], [1.246, 2.516, -4.445], [3.791, -0.002, -4.442], [3.791, 5.036, -4.444], [1.244, 5.031, -4.443], [1.244, -0.001, -4.444], [0.0, 0.0, -3.561], [0.0, 2.518, -3.561], [0.0, 5.036, -3.561], [2.518, 0.0, -3.561], [2.518, 2.518, -3.561], [2.518, 5.036, -3.561], [5.036, 0.0, -3.561], [5.036, 2.518, -3.561], [5.036, 5.036, -3.561], [0.0, 1.259, -2.67], [0.0, 3.777, -2.67], [0.0, 6.294, -2.67], [2.518, 1.259, -2.67], [2.518, 3.777, -2.67], [2.518, 6.294, -2.67], [5.036, 1.259, -2.67], [5.036, 3.777, -2.67], [5.036, 6.294, -2.67], [1.259, 6.294, -1.78], [1.259, 1.259, -1.78], [1.259, 3.777, -1.78], [3.777, 6.294, -1.78], [3.777, 1.259, -1.78], [3.777, 3.777, -1.78], [6.294, 6.294, -1.78], [6.294, 1.259, -1.78], [6.294, 3.777, -1.78], [1.259, 7.553, -0.89], [1.259, 2.518, -0.89], [1.259, 5.036, -0.89], [3.777, 7.553, -0.89], [3.777, 2.518, -0.89], [3.777, 5.036, -0.89], [6.294, 7.553, -0.89], [6.294, 2.518, -0.89], [6.294, 5.036, -0.89], [2.518, 5.036, 0.0], [2.518, 0.0, 0.0], [2.518, 2.518, 0.0], [5.036, 5.036, 0.0], [5.036, 0.0, 0.0], [5.036, 2.518, 0.0], [7.553, 5.036, 0.0], [7.553, 0.0, 0.0], [7.553, 2.518, 0.0], [2.518, 6.294, 0.89], [2.518, 1.259, 0.89], [2.518, 3.777, 0.89], [5.036, 6.294, 0.89], [5.036, 1.259, 0.89], [5.036, 3.777, 0.89], [7.553, 6.294, 0.89], [7.553, 1.259, 0.89], [7.553, 3.777, 0.89], [3.777, 3.777, 1.78], [3.777, 6.294, 1.78], [3.777, 1.259, 1.78], [6.294, 3.777, 1.78], [6.294, 6.294, 1.78], [6.294, 1.259, 1.78], [1.259, 3.777, 1.78], [1.259, 6.294, 1.78], [1.259, 1.259, 1.78], [3.777, 5.036, 2.67], [3.777, 7.553, 2.67], [3.777, 2.518, 2.67], [6.294, 5.036, 2.67], [6.294, 7.553, 2.67], [6.294, 2.518, 2.67], [1.259, 5.036, 2.67], [1.259, 7.553, 2.67], [1.259, 2.518, 2.67], [5.036, 2.518, 3.561], [5.036, 5.036, 3.561], [5.036, 0.0, 3.561], [7.553, 2.518, 3.561], [7.553, 5.036, 3.561], [7.553, 0.0, 3.561], [2.518, 2.518, 3.561], [2.518, 5.036, 3.561], [2.518, 0.0, 3.561], [5.028, 6.294, 4.448], [5.034, 3.778, 4.447], [5.033, 1.257, 4.446], [0.005, 1.259, 4.451], [2.506, 6.295, 4.455], [0.005, 6.294, 4.454], [2.507, 3.776, 4.451], [2.509, 1.259, 4.45], [0.007, 3.776, 4.452], [6.304, 6.293, 5.328], [6.307, 1.257, 5.328], [3.76, 1.258, 5.329], [3.759, 3.779, 5.328], [3.758, 6.293, 5.334], [6.308, 3.778, 5.328], [1.257, 3.775, 5.367], [1.257, 1.254, 5.364], [1.255, 6.29, 5.372], [3.761, 2.519, 6.206], [3.755, 5.034, 6.216], [3.758, 0.001, 6.214], [6.303, -0.001, 6.212], [6.305, 5.035, 6.211], [6.303, 2.518, 6.205], [1.251, 5.033, 6.278], [1.248, 2.513, 6.263], [1.253, 7.55, 6.276], [5.031, 5.03, 7.04], [5.032, 0.003, 7.043], [5.033, 2.518, 7.047], [2.523, 2.52, 7.148], [7.533, 2.518, 7.156], [2.518, 5.042, 7.172], [-0.013, 7.551, 7.169], [-0.015, 5.039, 7.173], [2.521, 0.001, 7.168], [5.026, 6.292, 7.869], [5.024, 3.771, 7.901], [5.032, 1.265, 7.899], [7.524, 3.77, 8.062], [2.529, 3.77, 8.056], [7.526, 1.264, 8.058], [2.534, 1.27, 8.056], [7.523, 6.295, 8.099], [2.531, 6.3, 8.097], [6.182, 6.292, 8.854], [3.869, 6.302, 8.852], [6.183, 3.766, 8.886], [6.191, 1.268, 8.882], [3.864, 3.775, 8.882], [3.874, 1.264, 8.882], [1.25, 3.766, 8.982], [1.259, 1.269, 8.977], [1.25, 6.29, 9.074], [5.842, 7.524, 9.688], [5.826, 5.06, 9.695], [4.224, 7.53, 9.694], [4.206, 5.074, 9.689], [5.854, 2.521, 9.776], [4.192, 2.516, 9.769], [1.27, 0.031, 9.893], [1.244, 4.997, 9.904], [1.256, 2.517, 9.9], [7.2, 1.054, 11.115], [2.791, 0.995, 11.111], [7.243, 4.054, 11.136], [2.859, 3.988, 11.118], [5.022, 6.307, 11.541], [1.114, 2.465, 13.179], [7.088, 5.659, 13.338], [2.915, 6.98, 13.302], [5.696, 0.87, 13.356], [4.34, 4.27, 13.351], [0.525, 0.252, 14.572], [3.473, 1.868, 14.385], [1.9, 4.784, 14.474], [6.495, 3.256, 14.519], [4.968, 6.363, 14.856], [6.013, 1.001, 16.306], [2.559, 7.051, 16.252], [7.276, 5.47, 16.313], [4.29, 3.98, 16.267], [1.333, 2.578, 16.189], [3.601, 1.692, 17.552], [0.541, 0.24, 17.91], [5.06, 6.27, 17.963], [2.066, 4.767, 17.726], [6.599, 3.248, 17.73], [5.871, 0.9, 19.258], [2.685, 6.918, 19.246], [7.309, 5.444, 19.362], [4.396, 3.966, 19.234], [1.418, 2.601, 19.19]]}}, {"contact_face": "(100)", "contact_strains_percent": [-2.1, -2.1], "area_angstrom2": 50.7, "formula": "C171Hf25Rh20", "electron_barrier_eV": 4.12, "hole_barrier_eV": 1.18, "interface_energy_J_per_m2": 3.07, "k_mesh": [4, 4, 1], "largest_force_eV_per_angstrom": 0.237, "relaxation_settled": true, "thickest_mixed_layer_angstrom": 0.0, "contact_atoms": 45, "contact_atoms_over_3.6_angstrom_from_the_semiconductors": 32, "structure_from_the_learned_potential": {"lattice_angstrom": [[5.035, 5.035, 0.0], [-5.035, 5.035, 0.0], [-1.272, -0.903, 35.053]], "species": ["Rh", "Rh", "Rh", "Rh", "Rh", "Hf", "Hf", "Hf", "Hf", "Hf", "C", "C", "C", "C", "C", "C", "C", "C", "C", "C", "C", "C", "C", "C", "C", "C", "C", "C", "C", "C", "C", "C", "C", "C", "C", "C", "C", "C", "C", "C", "C", "C", "C", "C", "C", "C", "C", "C", "C", "C", "C", "C", "C", "C", "C", "C", "C", "C", "C", "C", "C", "C", "C", "C", "C", "C", "C", "C", "C", "C", "C", "C", "C", "C", "C", "C", "C", "C", "C", "C", "C", "C", "C", "C", "C", "C", "C", "C", "C", "C", "C", "C", "C", "C", "C", "C", "C", "C", "C", "C", "C", "C", "C", "C", "C", "C", "C", "C", "C", "C", "C", "C", "C", "C", "C", "C", "C", "C", "C", "C", "C", "C", "C", "C", "C", "C", "C", "C", "C", "C", "C", "C", "C", "C", "C", "C", "C", "C", "C", "C", "C", "C", "C", "C", "C", "C", "C", "C", "C", "C", "C", "C", "C", "C", "C", "C", "C", "C", "C", "C", "C", "C", "C", "C", "C", "C", "C", "C", "C", "C", "C", "C", "C", "C", "C", "C", "C", "C", "C", "C", "C", "Hf", "Hf", "Hf", "Hf", "Hf", "Rh", "Rh", "Rh", "Rh", "Rh", "Hf", "Hf", "Hf", "Hf", "Hf", "Rh", "Rh", "Rh", "Rh", "Rh", "Hf", "Hf", "Hf", "Hf", "Hf", "Rh", "Rh", "Rh", "Rh", "Rh", "Hf", "Hf", "Hf", "Hf", "Hf"], "cartesian_positions_angstrom": [[-1.432, 1.414, -12.59], [-3.5, 5.357, -12.515], [2.487, 3.453, -12.501], [-0.593, 4.505, -12.414], [0.536, 7.347, -12.397], [-1.638, 6.552, -10.849], [-0.411, 9.452, -10.845], [1.514, 5.354, -10.655], [0.401, 2.496, -10.653], [-2.549, 3.33, -10.615], [3.47, 6.338, -10.29], [0.89, 8.821, -8.896], [0.835, 3.783, -8.873], [-0.892, 1.255, -8.873], [-0.905, 3.742, -8.867], [0.916, 1.257, -8.856], [-0.885, 8.787, -8.845], [0.806, 6.316, -8.829], [-0.834, 6.275, -8.826], [-3.848, 5.036, -8.044], [1.169, 5.031, -8.032], [1.162, 7.557, -8.03], [1.184, 2.516, -8.027], [3.865, 5.018, -8.024], [-1.158, 5.019, -8.019], [-1.158, 7.549, -8.009], [-1.182, 2.515, -8.008], [2.516, 5.035, -7.207], [-2.507, 5.033, -7.211], [-2.509, 7.557, -7.2], [2.511, 7.548, -7.195], [5.04, 5.032, -7.048], [0.001, 5.019, -7.022], [-0.004, 2.513, -7.039], [0.007, 7.561, -7.018], [2.51, 6.293, -6.279], [2.52, 3.78, -6.273], [-2.516, 3.776, -6.274], [-2.518, 6.288, -6.278], [-0.002, 1.254, -6.183], [0.007, 8.816, -6.18], [0.002, 6.289, -6.176], [0.004, 3.765, -6.176], [1.273, 3.775, -5.332], [3.761, 6.292, -5.336], [1.272, 8.819, -5.336], [-1.273, 6.293, -5.335], [-1.269, 3.778, -5.337], [-3.766, 6.291, -5.337], [1.269, 6.29, -5.332], [3.773, 3.782, -5.335], [1.274, 7.557, -4.451], [-1.269, 5.032, -4.445], [-1.274, 2.52, -4.449], [1.272, 2.514, -4.447], [-3.764, 5.036, -4.444], [-1.268, 7.555, -4.448], [1.272, 5.034, -4.444], [3.761, 5.034, -4.445], [0.0, 0.0, -3.561], [0.0, 2.518, -3.561], [-2.518, 2.518, -3.561], [-2.518, 5.036, -3.561], [2.518, 2.518, -3.561], [2.518, 5.036, -3.561], [0.0, 5.036, -3.561], [0.0, 7.553, -3.561], [0.0, 1.259, -2.67], [0.0, 3.777, -2.67], [-2.518, 3.777, -2.67], [-2.518, 6.294, -2.67], [2.518, 3.777, -2.67], [2.518, 6.294, -2.67], [0.0, 6.294, -2.67], [0.0, 8.812, -2.67], [-3.777, 3.777, -1.78], [1.259, 1.259, -1.78], [-1.259, 1.259, -1.78], [-1.259, 3.777, -1.78], [-1.259, 6.294, -1.78], [3.777, 3.777, -1.78], [1.259, 3.777, -1.78], [1.259, 6.294, -1.78], [-3.777, 5.036, -0.89], [1.259, 2.518, -0.89], [-1.259, 2.518, -0.89], [-1.259, 5.036, -0.89], [-1.259, 7.553, -0.89], [3.777, 5.036, -0.89], [1.259, 5.036, -0.89], [1.259, 7.553, -0.89], [-2.518, 2.518, 0.0], [-2.518, 5.036, 0.0], [0.0, 0.0, 0.0], [0.0, 2.518, 0.0], [0.0, 5.036, 0.0], [0.0, 7.553, 0.0], [2.518, 2.518, 0.0], [2.518, 5.036, 0.0], [-2.518, 3.777, 0.89], [-2.518, 6.294, 0.89], [0.0, 1.259, 0.89], [0.0, 3.777, 0.89], [0.0, 6.294, 0.89], [0.0, 8.812, 0.89], [2.518, 3.777, 0.89], [2.518, 6.294, 0.89], [-1.259, 1.259, 1.78], [-1.259, 3.777, 1.78], [-3.777, 3.777, 1.78], [1.259, 1.259, 1.78], [1.259, 3.777, 1.78], [1.259, 6.294, 1.78], [-1.259, 6.294, 1.78], [3.777, 3.777, 1.78], [-1.259, 2.518, 2.67], [-1.259, 5.036, 2.67], [-3.777, 5.036, 2.67], [1.259, 2.518, 2.67], [1.259, 5.036, 2.67], [1.259, 7.553, 2.67], [-1.259, 7.553, 2.67], [3.777, 5.036, 2.67], [0.0, 0.0, 3.561], [0.0, 2.518, 3.561], [-2.518, 2.518, 3.561], [-2.518, 5.036, 3.561], [2.518, 2.518, 3.561], [2.518, 5.036, 3.561], [0.0, 5.036, 3.561], [0.0, 7.553, 3.561], [0.001, 6.312, 4.448], [-0.001, 1.27, 4.447], [-2.517, 6.306, 4.449], [-2.516, 3.765, 4.447], [-0.006, 8.8, 4.45], [2.516, 3.761, 4.445], [2.514, 6.307, 4.447], [-0.004, 3.764, 4.45], [1.254, 6.309, 5.335], [1.256, 3.765, 5.337], [-1.265, 8.798, 5.339], [-1.256, 6.305, 5.336], [-1.262, 3.765, 5.339], [1.259, 1.272, 5.332], [1.26, 8.8, 5.334], [-1.26, 1.27, 5.337], [3.774, 5.033, 6.175], [-3.769, 5.043, 6.176], [1.248, 5.034, 6.176], [-1.258, 5.036, 6.184], [-1.257, 2.52, 6.284], [1.261, 7.552, 6.274], [1.261, 2.515, 6.276], [-1.257, 7.549, 6.279], [-5.024, 5.032, 7.016], [2.503, 5.037, 7.017], [-2.515, 5.039, 7.043], [-0.004, 5.029, 7.044], [0.0, 7.552, 7.195], [-2.514, 2.508, 7.202], [0.005, 2.515, 7.213], [2.516, 2.522, 7.207], [0.008, 6.201, 8.012], [-2.526, 3.864, 8.008], [2.518, 3.87, 8.015], [2.513, 6.192, 8.018], [-0.001, 1.161, 8.015], [0.006, 8.907, 8.013], [-2.531, 6.222, 8.037], [0.009, 3.851, 8.04], [3.798, 4.23, 8.805], [3.756, 5.844, 8.812], [-3.768, 4.137, 8.857], [1.254, 5.92, 8.856], [1.286, 4.173, 8.871], [-3.805, 5.885, 8.866], [-1.238, 5.898, 8.88], [-1.285, 4.168, 8.879], [-0.997, 6.595, 10.306], [-1.519, 3.479, 10.306], [1.256, 7.549, 10.628], [-0.63, 1.552, 10.75], [3.147, 3.494, 10.75], [-2.831, 5.384, 10.779], [0.317, 4.688, 10.783], [2.358, 5.684, 12.419], [0.151, 9.429, 12.397], [1.268, 2.514, 12.597], [-1.74, 3.56, 12.626], [-0.796, 6.51, 12.626], [-0.729, 1.495, 14.145], [3.258, 3.539, 14.149], [-2.806, 5.52, 14.18], [1.251, 7.563, 14.126], [0.281, 4.543, 14.168], [1.255, 2.512, 15.878], [0.248, 9.556, 15.901], [-0.787, 6.556, 15.731], [-1.735, 3.508, 15.738], [2.276, 5.559, 15.768], [-0.788, 1.536, 17.542], [3.271, 3.519, 17.534], [-2.743, 5.513, 17.538], [1.256, 7.527, 17.536], [0.249, 4.559, 17.543], [1.256, 2.52, 19.199], [0.248, 9.584, 19.212], [-0.749, 6.524, 19.321], [-1.784, 3.516, 19.318], [2.26, 5.51, 19.335], [-0.754, 1.516, 20.923], [3.285, 3.503, 20.891], [-2.79, 5.544, 20.913], [1.256, 7.534, 20.935], [0.238, 4.511, 20.951]]}, "structure_relaxed_in_r2scan": {"lattice_angstrom": [[5.035, 5.035, 0.0], [-5.035, 5.035, 0.0], [-1.339, -0.932, 35.119]], "species": ["Rh", "Rh", "Rh", "Rh", "Rh", "Hf", "Hf", "Hf", "Hf", "Hf", "C", "C", "C", "C", "C", "C", "C", "C", "C", "C", "C", "C", "C", "C", "C", "C", "C", "C", "C", "C", "C", "C", "C", "C", "C", "C", "C", "C", "C", "C", "C", "C", "C", "C", "C", "C", "C", "C", "C", "C", "C", "C", "C", "C", "C", "C", "C", "C", "C", "C", "C", "C", "C", "C", "C", "C", "C", "C", "C", "C", "C", "C", "C", "C", "C", "C", "C", "C", "C", "C", "C", "C", "C", "C", "C", "C", "C", "C", "C", "C", "C", "C", "C", "C", "C", "C", "C", "C", "C", "C", "C", "C", "C", "C", "C", "C", "C", "C", "C", "C", "C", "C", "C", "C", "C", "C", "C", "C", "C", "C", "C", "C", "C", "C", "C", "C", "C", "C", "C", "C", "C", "C", "C", "C", "C", "C", "C", "C", "C", "C", "C", "C", "C", "C", "C", "C", "C", "C", "C", "C", "C", "C", "C", "C", "C", "C", "C", "C", "C", "C", "C", "C", "C", "C", "C", "C", "C", "C", "C", "C", "C", "C", "C", "C", "C", "C", "C", "C", "C", "C", "C", "Hf", "Hf", "Hf", "Hf", "Hf", "Rh", "Rh", "Rh", "Rh", "Rh", "Hf", "Hf", "Hf", "Hf", "Hf", "Rh", "Rh", "Rh", "Rh", "Rh", "Hf", "Hf", "Hf", "Hf", "Hf", "Rh", "Rh", "Rh", "Rh", "Rh", "Hf", "Hf", "Hf", "Hf", "Hf"], "cartesian_positions_angstrom": [[-1.41, 1.385, -12.605], [-3.512, 5.382, -12.646], [2.527, 3.422, -12.566], [-0.567, 4.482, -12.445], [0.458, 7.377, -12.404], [-1.624, 6.476, -10.874], [-0.368, 9.442, -10.855], [1.536, 5.364, -10.647], [0.384, 2.514, -10.638], [-2.555, 3.31, -10.574], [3.473, 6.337, -10.292], [0.871, 8.829, -8.88], [0.822, 3.802, -8.865], [-0.929, 1.262, -8.877], [-0.886, 3.752, -8.867], [0.956, 1.265, -8.875], [-0.869, 8.793, -8.84], [0.809, 6.321, -8.83], [-0.847, 6.285, -8.825], [-3.845, 5.048, -8.047], [1.158, 5.044, -8.015], [1.162, 7.563, -8.025], [1.188, 2.526, -8.038], [3.865, 5.027, -8.03], [-1.178, 5.029, -8.024], [-1.167, 7.551, -8.01], [-1.186, 2.513, -8.011], [2.513, 5.032, -7.208], [-2.516, 5.037, -7.205], [-2.511, 7.567, -7.207], [2.508, 7.547, -7.198], [5.044, 5.045, -7.05], [-0.013, 5.027, -7.028], [0.001, 2.51, -7.048], [0.0, 7.564, -7.026], [2.512, 6.29, -6.281], [2.522, 3.78, -6.278], [-2.52, 3.775, -6.283], [-2.517, 6.303, -6.286], [0.006, 1.259, -6.191], [0.006, 8.82, -6.185], [-0.001, 6.296, -6.18], [-0.004, 3.77, -6.186], [1.268, 3.773, -5.344], [3.766, 6.292, -5.345], [1.274, 8.817, -5.339], [-1.272, 6.297, -5.34], [-1.274, 3.775, -5.339], [-3.762, 6.294, -5.342], [1.268, 6.29, -5.338], [3.771, 3.782, -5.34], [1.271, 7.553, -4.452], [-1.272, 5.037, -4.451], [-1.272, 2.515, -4.453], [1.272, 2.518, -4.452], [-3.763, 5.038, -4.449], [-1.271, 7.555, -4.45], [1.271, 5.032, -4.45], [3.764, 5.036, -4.45], [0.0, 0.0, -3.561], [0.0, 2.518, -3.561], [-2.518, 2.518, -3.561], [-2.518, 5.036, -3.561], [2.518, 2.518, -3.561], [2.518, 5.036, -3.561], [0.0, 5.036, -3.561], [0.0, 7.553, -3.561], [0.0, 1.259, -2.67], [0.0, 3.777, -2.67], [-2.518, 3.777, -2.67], [-2.518, 6.294, -2.67], [2.518, 3.777, -2.67], [2.518, 6.294, -2.67], [0.0, 6.294, -2.67], [0.0, 8.812, -2.67], [-3.777, 3.777, -1.78], [1.259, 1.259, -1.78], [-1.259, 1.259, -1.78], [-1.259, 3.777, -1.78], [-1.259, 6.294, -1.78], [3.777, 3.777, -1.78], [1.259, 3.777, -1.78], [1.259, 6.294, -1.78], [-3.777, 5.036, -0.89], [1.259, 2.518, -0.89], [-1.259, 2.518, -0.89], [-1.259, 5.036, -0.89], [-1.259, 7.553, -0.89], [3.777, 5.036, -0.89], [1.259, 5.036, -0.89], [1.259, 7.553, -0.89], [-2.518, 2.518, 0.0], [-2.518, 5.036, 0.0], [0.0, 0.0, 0.0], [0.0, 2.518, 0.0], [0.0, 5.036, 0.0], [0.0, 7.553, 0.0], [2.518, 2.518, 0.0], [2.518, 5.036, 0.0], [-2.518, 3.777, 0.89], [-2.518, 6.294, 0.89], [0.0, 1.259, 0.89], [0.0, 3.777, 0.89], [0.0, 6.294, 0.89], [0.0, 8.812, 0.89], [2.518, 3.777, 0.89], [2.518, 6.294, 0.89], [-1.259, 1.259, 1.78], [-1.259, 3.777, 1.78], [-3.777, 3.777, 1.78], [1.259, 1.259, 1.78], [1.259, 3.777, 1.78], [1.259, 6.294, 1.78], [-1.259, 6.294, 1.78], [3.777, 3.777, 1.78], [-1.259, 2.518, 2.67], [-1.259, 5.036, 2.67], [-3.777, 5.036, 2.67], [1.259, 2.518, 2.67], [1.259, 5.036, 2.67], [1.259, 7.553, 2.67], [-1.259, 7.553, 2.67], [3.777, 5.036, 2.67], [0.0, 0.0, 3.561], [0.0, 2.518, 3.561], [-2.518, 2.518, 3.561], [-2.518, 5.036, 3.561], [2.518, 2.518, 3.561], [2.518, 5.036, 3.561], [0.0, 5.036, 3.561], [0.0, 7.553, 3.561], [0.0, 6.308, 4.45], [0.003, 1.272, 4.45], [-2.514, 6.308, 4.451], [-2.516, 3.763, 4.449], [0.002, 8.8, 4.452], [2.517, 3.763, 4.45], [2.516, 6.306, 4.451], [-0.003, 3.764, 4.451], [1.253, 6.305, 5.34], [1.254, 3.765, 5.341], [-1.26, 8.802, 5.337], [-1.255, 6.305, 5.344], [-1.262, 3.764, 5.344], [1.265, 1.272, 5.34], [1.266, 8.801, 5.342], [-1.257, 1.272, 5.338], [3.778, 5.037, 6.175], [-3.768, 5.04, 6.185], [1.252, 5.033, 6.185], [-1.258, 5.034, 6.191], [-1.258, 2.518, 6.285], [1.256, 7.552, 6.281], [1.263, 2.518, 6.283], [-1.258, 7.556, 6.281], [-5.025, 5.031, 7.02], [2.509, 5.043, 7.02], [-2.506, 5.046, 7.054], [-0.01, 5.024, 7.054], [-0.001, 7.558, 7.203], [-2.521, 2.516, 7.2], [0.007, 2.508, 7.209], [2.518, 2.53, 7.212], [0.007, 6.206, 8.012], [-2.522, 3.865, 8.013], [2.526, 3.88, 8.005], [2.515, 6.206, 8.021], [-0.007, 1.159, 8.002], [0.006, 8.905, 8.023], [-2.521, 6.232, 8.053], [0.005, 3.838, 8.054], [3.794, 4.226, 8.814], [3.763, 5.854, 8.811], [-3.765, 4.179, 8.861], [1.25, 5.896, 8.859], [1.296, 4.192, 8.864], [-3.812, 5.879, 8.865], [-1.223, 5.975, 8.889], [-1.293, 4.099, 8.888], [-1.008, 6.609, 10.296], [-1.512, 3.467, 10.297], [1.264, 7.545, 10.569], [-0.64, 1.548, 10.764], [3.149, 3.495, 10.769], [-2.825, 5.379, 10.78], [0.309, 4.703, 10.773], [2.334, 5.629, 12.45], [0.184, 9.483, 12.473], [1.272, 2.51, 12.7], [-1.742, 3.546, 12.612], [-0.795, 6.517, 12.62], [-0.732, 1.502, 14.169], [3.264, 3.532, 14.173], [-2.792, 5.513, 14.18], [1.261, 7.566, 14.094], [0.273, 4.545, 14.147], [1.264, 2.485, 15.938], [0.226, 9.559, 16.021], [-0.756, 6.546, 15.711], [-1.717, 3.534, 15.704], [2.246, 5.601, 15.701], [-0.875, 1.539, 17.567], [3.243, 3.497, 17.561], [-2.709, 5.466, 17.575], [1.202, 7.497, 17.586], [0.247, 4.538, 17.548], [1.226, 2.479, 19.093], [0.177, 9.56, 19.193], [-0.772, 6.436, 19.457], [-1.89, 3.45, 19.459], [2.189, 5.497, 19.433], [-0.813, 1.486, 20.993], [3.224, 3.471, 20.917], [-2.858, 5.508, 20.944], [1.193, 7.474, 21.048], [0.177, 4.452, 21.017]]}}], "notes_on_the_results": {"notes": ["the search could add or remove atoms at the chemical potentials given, as if from a reservoir, and the interface energy includes what that gained; had the two crystals been their only source, with pure elements left over, the same cells would give 3.83 J/m², or less if those elements reacted in turn"]}, "run_times": ["structure search with the learned potential PET-MAD, 2 runs (216 to 244 atoms): 878 to 1,314 s each on 16 vCPUs (AMD EPYC, Intel Xeon).", "r²SCAN relaxation in our DFT code, 2 runs (216 to 244 atoms): 754 to 1,202 s each on 16 vCPUs (AMD EPYC).", "r²SCAN single point in our DFT code (244 atoms): 1,238 s on 16 vCPUs (AMD EPYC).", "r²SCAN single point in our DFT code (216 atoms): 234 s on 16 vCPUs (Intel Xeon)."]}